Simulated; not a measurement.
{"formula": "Ba3ScBi3", "space_group": "P2_1/c", "property": "spin–orbit splittings at the band edges", "method": {"name": "r²SCAN with spin–orbit coupling", "program": "dft", "known_error": "In our tests on 11 semiconductors with no atom heavier than tellurium, r²SCAN's split-off energies were typically 5% under the measured ones (in Carrier and Wei, arXiv:cond-mat/0403409), while its gaps are usually too narrow, and its spin splittings have had only one test against measurement (Sakano et al., arXiv:1205.3005)."}, "notes": ["The bands, and so the gap, were made self-consistent with spin–orbit coupling, with no atom moved.", "The crystal has an inversion, which with time reversal keeps every level twofold, so no band's spins are split.", "Coordinates of k are in the reciprocal axes of the conventional cell.", "The remaining notes are on the crystal's structure and ground state.", "Without spin–orbit coupling, the gap in r²SCAN+rVV10 of a compound of Pb, Bi or Po can be far wider than the real one, as it is in PbTe and Bi₂Te₃.", "With spin–orbit coupling a gap in r²SCAN+rVV10 is usually too narrow, so it needn't be nearer the real one than the gap without."], "caution": "The crystal's structure or ground state is in some doubt; see the notes after the results.", "values": {"r²SCAN_gap_without_the_coupling_eV": 1.22, "r²SCAN_gap_with_the_coupling_eV": 1.01, "valence_top_at": "near k = (0.02, 0.35, 0)", "conduction_bottom_at": "near k = (0.25, 0.42, −0.04)", "valence_spin_splitting_meV": 0, "valence_spin_splitting_coefficient_α_eV_Å": 0, "conduction_spin_splitting_meV": 0, "conduction_spin_splitting_coefficient_α_eV_Å": 0}, "structure": {"cell": {"a": 9.885, "b": 8.745, "c": 13.877, "beta": 99.38}, "sites": [["Ba", "4e", 0.0954, 0.2365, 0.0834], ["Ba", "4e", 0.2171, 0.7378, 0.2239], ["Ba", "4e", 0.4024, 0.1798, 0.8819], ["Sc", "4e", 0.3231, 0.5803, 0.9624], ["Bi", "4e", 0.1034, 0.0746, 0.3406], ["Bi", "4e", 0.2458, 0.6091, 0.4938], ["Bi", "4e", 0.4373, 0.0807, 0.6401]], "relaxed_in": "r²SCAN+rVV10", "starting_structure": "a guess, made by putting other elements into another crystal's structure, and relaxing or resizing it with learned potentials"}, "ground_state": {"method": "r²SCAN+rVV10", "program": "dft", "energy_above_hull_meV_per_atom": 0, "magnetic_order": "none"}, "notes_on_the_results": {"notes": ["Without the coupling, neither edge is a threefold level that lies clear of the other bands, so no split-off energy is given.", "The remaining notes are on the crystal's structure and ground state.", "The ground state's band edges weren't searched for again with spin–orbit coupling, so its gap with that may be too wide."]}, "run_times": {"this_property": ["r²SCAN single point (28 atoms, 8 k-points): 24 s on 4 vCPUs (AMD EPYC).", "r²SCAN single point (28 atoms, 36 k-points): 20 s on 16 vCPUs (AMD EPYC).", "r²SCAN single point with band energies, 3 runs (28 atoms, 8 k-points): from 30 s (bands at 37 k-points) to 39 s (bands at 43 k-points) on 16 vCPUs (AMD EPYC), summing to 1.7 min.", "r²SCAN+SOC single point with band energies (28 atoms, 8 k-points, with a search for the band edges over many further k-points): 80 s on 16 vCPUs (AMD EPYC).", "Together these used 55 vCPU-minutes."]}}